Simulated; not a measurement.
{"formula": "La9Mg3Co2", "space_group": "P-3m1", "property": "Bader charges", "method": {"name": "r²SCAN, with Bader's analysis of the density", "program": "our DFT code", "known_error": "In our tests on over 100 crystals, our DFT code's and VASP's mean charges of an element differed by 0.01 e in the median, and by about 0.3 e at most, in perchlorates, where our DFT code's match a calculation with all the electrons."}, "notes": ["Sites are numbered by element in the order of the structure's list, and are given only where an element's atoms differ by 0.05 e or more.", "A Bader charge is not an oxidation state: in a salt it's usually smaller, and in an alloy it also counts how the atoms share the space.", "Our own script averages the atoms' charges, and gives any maximum of the density on a bond between two like atoms of a non-metal or metalloid to those atoms.", "Electrons between the atoms, as in an electride, count as an atom's unless the density has a maximum there.", "The remaining notes are on the crystal's structure and ground state.", "r²SCAN puts the magnetic metals Cr, Fe and Co too low in energy beside many of their compounds, so one that has been made can seem unstable, most of all where that element is among its competing phases."], "caution": "The crystal's structure or ground state is in some doubt; see the notes after the results.", "values": {"mean_charges_e": {"La": 0.65, "Mg": -0.96, "Co": -1.5}, "charges_of_unlike_sites_e": {"La1": 0.81, "La2": 0.57, "Mg1": -1.04, "Mg2": -0.93}, "mean_basin_volumes_Å3": {"La": 32.6, "Mg": 39.8, "Co": 22.2}}, "structure": {"cell": {"a": 7.561, "c": 9.235}, "sites": [["La", "3e", 0.5, 0, 0], ["La", "6i", 0.1645, 0.8355, 0.3333], ["Mg", "1a", 0, 0, 0], ["Mg", "2d", "1/3", "2/3", 0.6572], ["Co", "2d", "1/3", "2/3", 0.1721]], "relaxed_in": "r²SCAN", "starting_structure": "a calculated one from the Alexandria database"}, "ground_state": {"method": "r²SCAN", "program": "our DFT code", "energy_above_hull_meV_per_atom": 53, "magnetic_order": "ferromagnetic", "kind_of_order_is_decided_in_this_method": false}, "notes_on_the_results": {"notes": ["The remaining notes are on the crystal's structure and ground state.", "The magnetic order is undecided, since the lowest states are too close to rank with confidence. DFT often gives a metal weak moments that the real one lacks, so this one's may not be real."]}, "run_times": {"this_property": ["Our DFT code, r²SCAN single point with Bader charges (14 atoms, 243 k-points, spin-polarised): 65 s on 16 vCPUs (AMD EPYC)."]}}